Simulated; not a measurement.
{"series": "The ions of Ti(NHMe)₄₋ₙ(NMe2)ₙ, in the gas", "what_changes": "the number of NHMe ligands that NMe2 replaces, n", "about": "These values are gathered from the members' own records, and the series may have further members that aren't given here. A pair of members is compared in the methods that have both. The methods disagree on it if two put it in opposite orders, each by more than any stated margin, and it's otherwise too close to tell if one is within that margin. Signs are counted likewise. A percentage is null where the mean size is within the margin. Agreement between methods doesn't show that they're right.", "quantities": [{"quantity": "the vertical ionisation energy, in eV", "methods_and_checks": ["Single points in PySCF, in a triple-zeta basis with diffuse functions (quadruple zeta for CCSD(T)), on ωB97X-D3(BJ) structures, with a shared spin–orbit shift and, unless the value is vertical, zero-point energy. A member may never have been made. The check that follows covers only the members that are marked as within it. On 24 measured vertical ionisation energies of transition metals' compounds (d⁰ and d¹⁰ halides and oxides, metallocenes and two carbonyls), ωB97M-V is off by a mean of 0.22 eV (2.3%), which passes the limit of 5% that was set beforehand, as do its trends."], "members": [{"member": "Ti(NHMe)4", "ωB97M-V": 8.02, "PBE0-D3(BJ)": 7.64, "r²SCAN-D4": 7.35, "B2GP-PLYP-D3(BJ)": 7.94}, {"member": "Ti(NHMe)(NMe2)3", "ωB97M-V": 7.53, "PBE0-D3(BJ)": 7.19, "r²SCAN-D4": 6.9, "B2GP-PLYP-D3(BJ)": 7.44}, {"member": "Ti(NMe2)4", "note": "In the reference determinant of B2GP-PLYP-D3(BJ), Ti(NMe2)4⁺ at the neutral's structure is a mixture of spins (⟨S²⟩ is 0.96, against 0.75 for a pure doublet), which makes B2GP-PLYP-D3(BJ) less sure.", "ωB97M-V": 7.5, "PBE0-D3(BJ)": 7.12, "r²SCAN-D4": 6.79, "B2GP-PLYP-D3(BJ)": 7.41}], "agreement": {"margin": 0.05, "all methods": {"on_each_member's_sign": {"agree": 3, "disagree": 0}, "on_each_pair's_order": {"agree": 2, "disagree": 0, "too_close_to_tell": 1}}, "PBE0-D3(BJ) against ωB97M-V": {"on_each_member's_sign": {"agree": 3, "disagree": 0}, "on_each_pair's_order": {"agree": 2, "disagree": 0, "too_close_to_tell": 1}, "mean_difference": -0.367, "mean_absolute_difference_as_percent_of_the_mean_size": 4.8, "mean_absolute_difference_in_changes_between_members_as_percent_of_their_mean_size": 7.7}, "r²SCAN-D4 against ωB97M-V": {"on_each_member's_sign": {"agree": 3, "disagree": 0}, "on_each_pair's_order": {"agree": 2, "disagree": 0, "too_close_to_tell": 1}, "mean_difference": -0.67, "mean_absolute_difference_as_percent_of_the_mean_size": 8.7, "mean_absolute_difference_in_changes_between_members_as_percent_of_their_mean_size": 15.4}, "B2GP-PLYP-D3(BJ) against ωB97M-V": {"on_each_member's_sign": {"agree": 3, "disagree": 0}, "on_each_pair's_order": {"agree": 2, "disagree": 0, "too_close_to_tell": 1}, "mean_difference": -0.0867, "mean_absolute_difference_as_percent_of_the_mean_size": 1.1, "mean_absolute_difference_in_changes_between_members_as_percent_of_their_mean_size": 1.9}}}, {"quantity": "the adiabatic ionisation energy, in eV", "methods_and_checks": ["Single points in PySCF, in a triple-zeta basis with diffuse functions (quadruple zeta for CCSD(T)), on ωB97X-D3(BJ) structures, with a shared spin–orbit shift and, unless the value is vertical, zero-point energy. A member may never have been made. Each ion has the lowest form that any start reached. Other isomers weren't searched for, and may lie lower. The check that follows covers only the members that are marked as within it. On 23 measured adiabatic ionisation energies of transition metals' compounds (small oxides, carbonyls, Cp compounds and three monofluorides), ωB97M-V is off by a mean of 0.22 eV (2.9%), which passes the limit of 5% that was set beforehand, as do its trends."], "members": [{"member": "Ti(NHMe)4", "ωB97M-V": 7.24, "PBE0-D3(BJ)": 7.02, "r²SCAN-D4": 6.88, "B2GP-PLYP-D3(BJ)": 7.13}, {"member": "Ti(NHMe)(NMe2)3", "ωB97M-V": 6.82, "PBE0-D3(BJ)": 6.65, "r²SCAN-D4": 6.52, "B2GP-PLYP-D3(BJ)": 6.73}, {"member": "Ti(NMe2)4", "ωB97M-V": 6.81, "PBE0-D3(BJ)": 6.64, "r²SCAN-D4": 6.5, "B2GP-PLYP-D3(BJ)": 6.71}], "agreement": {"margin": 0.05, "all methods": {"on_each_member's_sign": {"agree": 3, "disagree": 0}, "on_each_pair's_order": {"agree": 2, "disagree": 0, "too_close_to_tell": 1}}, "PBE0-D3(BJ) against ωB97M-V": {"on_each_member's_sign": {"agree": 3, "disagree": 0}, "on_each_pair's_order": {"agree": 2, "disagree": 0, "too_close_to_tell": 1}, "mean_difference": -0.187, "mean_absolute_difference_as_percent_of_the_mean_size": 2.7, "mean_absolute_difference_in_changes_between_members_as_percent_of_their_mean_size": 11.6}, "r²SCAN-D4 against ωB97M-V": {"on_each_member's_sign": {"agree": 3, "disagree": 0}, "on_each_pair's_order": {"agree": 2, "disagree": 0, "too_close_to_tell": 1}, "mean_difference": -0.323, "mean_absolute_difference_as_percent_of_the_mean_size": 4.6, "mean_absolute_difference_in_changes_between_members_as_percent_of_their_mean_size": 14.0}, "B2GP-PLYP-D3(BJ) against ωB97M-V": {"on_each_member's_sign": {"agree": 3, "disagree": 0}, "on_each_pair's_order": {"agree": 2, "disagree": 0, "too_close_to_tell": 1}, "mean_difference": -0.1, "mean_absolute_difference_as_percent_of_the_mean_size": 1.4, "mean_absolute_difference_in_changes_between_members_as_percent_of_their_mean_size": 4.7}}}, {"quantity": "the adiabatic electron affinity, in eV", "methods_and_checks": ["Single points in PySCF, in a triple-zeta basis with diffuse functions (quadruple zeta for CCSD(T)), on ωB97X-D3(BJ) structures, with a shared spin–orbit shift and, unless the value is vertical, zero-point energy. A member may never have been made. Each ion has the lowest form that any start reached. Other isomers weren't searched for, and may lie lower. The check that follows covers only the members that are marked as within it. On 36 measured adiabatic electron affinities of transition metals' compounds (mostly oxides and carbonyls, with only two halides), ωB97M-V is off by a mean of 0.20 eV (9.8%), which passes the limit of 12% that was set beforehand, as do its trends."], "members": [{"member": "Ti(NHMe)4", "ωB97M-V": 0.33, "PBE0-D3(BJ)": 0.16, "r²SCAN-D4": 0.01, "B2GP-PLYP-D3(BJ)": -0.01}, {"member": "Ti(NHMe)(NMe2)3", "ωB97M-V": 0.48, "PBE0-D3(BJ)": 0.31, "r²SCAN-D4": 0.08, "B2GP-PLYP-D3(BJ)": 0.08}, {"member": "Ti(NMe2)4", "ωB97M-V": 0.54, "PBE0-D3(BJ)": 0.37, "r²SCAN-D4": 0.13, "B2GP-PLYP-D3(BJ)": 0.12}], "agreement": {"margin": 0.05, "all methods": {"on_each_member's_sign": {"agree": 2, "disagree": 0, "too_close_to_tell": 1}, "on_each_pair's_order": {"agree": 2, "disagree": 0, "too_close_to_tell": 1}}, "PBE0-D3(BJ) against ωB97M-V": {"on_each_member's_sign": {"agree": 3, "disagree": 0}, "on_each_pair's_order": {"agree": 3, "disagree": 0}, "mean_difference": -0.17, "mean_absolute_difference_as_percent_of_the_mean_size": 37.8, "mean_absolute_difference_in_changes_between_members_as_percent_of_their_mean_size": 0.0}, "r²SCAN-D4 against ωB97M-V": {"on_each_member's_sign": {"agree": 2, "disagree": 0, "too_close_to_tell": 1}, "on_each_pair's_order": {"agree": 2, "disagree": 0, "too_close_to_tell": 1}, "mean_difference": -0.377, "mean_absolute_difference_as_percent_of_the_mean_size": 83.7, "mean_absolute_difference_in_changes_between_members_as_percent_of_their_mean_size": 42.9}, "B2GP-PLYP-D3(BJ) against ωB97M-V": {"on_each_member's_sign": {"agree": 2, "disagree": 0, "too_close_to_tell": 1}, "on_each_pair's_order": {"agree": 2, "disagree": 0, "too_close_to_tell": 1}, "mean_difference": -0.387, "mean_absolute_difference_as_percent_of_the_mean_size": 85.9, "mean_absolute_difference_in_changes_between_members_as_percent_of_their_mean_size": 38.1}}}, {"quantity": "the peak of the total cross section for ionisation by electrons, in Å²", "methods_and_checks": ["The binary-encounter-Bethe (BEB) model, on PySCF's Hartree–Fock orbitals with its threshold moved to DFT's ionisation energy, or on G₀W₀'s levels from ωB97X-D3(BJ). Both have core potentials beyond Ne. On 1 measured peak cross section of a transition metal's compound, BEB on Hartree–Fock's levels is off by 0.30 Å² (2.0%), but that is too few to judge."], "members": [{"member": "Ti(NHMe)4", "BEB on Hartree–Fock's levels": 25.0, "BEB on G₀W₀'s levels": 28.5}, {"member": "Ti(NHMe)(NMe2)3", "BEB on Hartree–Fock's levels": 32.1, "BEB on G₀W₀'s levels": 37.4}, {"member": "Ti(NMe2)4", "BEB on Hartree–Fock's levels": 35.1, "BEB on G₀W₀'s levels": 40.3}], "agreement": {"BEB on G₀W₀'s levels against BEB on Hartree–Fock's levels": {"on_each_member's_sign": {"agree": 3, "disagree": 0}, "on_each_pair's_order": {"agree": 3, "disagree": 0}, "mean_difference": 4.67, "mean_absolute_difference_as_percent_of_the_mean_size": 15.2, "mean_absolute_difference_in_changes_between_members_as_percent_of_their_mean_size": 17.8}}}, {"quantity": "the mean static electronic polarisability, in Å³", "methods_and_checks": ["ωB97M-V without its VV10 term, in PySCF, with all electrons in x2c-TZVPPall and diffuse functions. The polarisability is the electronic part alone, from the dipole in small static fields. The check that follows covers only the members that are marked as within it. On 16 measured polarisabilities (of hydrides, halides, three metallocenes and OsO4), ωB97M-V is off by a mean of 0.31 Å³ (3.6%), which passes the limit of 6% that was set beforehand, as do its trends."], "members": [{"member": "Ti(NHMe)4", "ωB97M-V": 19.3}, {"member": "Ti(NHMe)(NMe2)3", "ωB97M-V": 25.4}, {"member": "Ti(NMe2)4", "ωB97M-V": 27.4}]}]}